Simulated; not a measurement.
{"formula": "SiC", "space_group": "P3m1", "property": "point defect", "of": {"defect": "Si vacancy", "site": ["Si", "1b", "1/3", "2/3", 0.2001]}, "method": {"name": "HSE06 supercell at one k-point, with the atoms held where r²SCAN left them after a search in PBEsol, and corrected for its size", "program": "VASP 6.6.1, with our DFT code for the band gap and the permittivities, and pydefect 0.10.1 for the correction", "known_error": "This sort of defect wasn't checked systematically, but donors' levels deeper than 0.1 eV were 0.3 eV from measured ones on average, and anion vacancies' 0.5 eV."}, "notes": ["VASP then ran HSE06 on six of the defect's structures and on the perfect cell, with the atoms held. Those are the states that were stable in r²SCAN or might become so, and the hybrid hasn't tested any other charge. The valence-band top is the perfect cell's highest level, moved by r²SCAN's step from its k-point to the true top, and the gap of 2.6 eV is HSE06's by our DFT code.", "The remaining notes are on the crystal's structure and ground state.", "The gap in r²SCAN is typically 20 to 30% too narrow, by our tests."], "caution": "Some of these results are doubtful; see the notes after them.", "structure": {"cell": {"a": 3.078, "c": 12.593}, "sites": [["Si", "1a", 0, 0, 0], ["Si", "1a", 0, 0, 0.4005], ["Si", "1b", "1/3", "2/3", 0.2001], ["Si", "1b", "1/3", "2/3", 0.6005], ["Si", "1c", "2/3", "1/3", 0.8003], ["C", "1a", 0, 0, 0.15], ["C", "1a", 0, 0, 0.5509], ["C", "1b", "1/3", "2/3", 0.3505], ["C", "1b", "1/3", "2/3", 0.7505], ["C", "1c", "2/3", "1/3", 0.9503]], "relaxed_in": "r²SCAN", "starting_structure": "a calculated one from the Materials Project"}, "values": {"host_band_gap_eV": 2.63, "stable_charges": null, "transition_levels": [{"charges": "+2/+1", "above_valence_band_eV": 1.31, "below_conduction_band_eV": 1.32}, {"charges": "+1/-1", "above_valence_band_eV": null, "below_conduction_band_eV": null}, {"charges": "-1/-2", "above_valence_band_eV": 2.41, "below_conduction_band_eV": 0.22}]}, "ground_state": {"method": "r²SCAN", "program": "our DFT code", "energy_above_hull_meV_per_atom": 0, "magnetic_order": "none"}, "notes_on_the_results": {"notes": ["Charges from +2 to −4 were calculated, in a supercell of 120 atoms whose images lie 10.7 Å apart. There, at one mean-value k-point, away from Γ, VASP relaxed 48 defect structures with PBEsol, and then, with r²SCAN, the best at each charge that the defect held. A relaxation stops, often at its first step in the second functional, once it is predicted to gain under 4 meV more in the first or 8 meV in the second, and that gain is counted. One that runs out of steps may have up to 50 meV left. The size correction (after Kumagai and Oba) uses a static permittivity of 9.8 to 10.2 by axis. Of three sites it is on the one that is lowest at a charge of −4, by 0.26 and 0.32 eV in PBEsol. Its other charges were started only there, and on another site its levels may differ. Of the five sites that Si has, only three were calculated.", "The study in r²SCAN has these doubts. The closed shell at a charge of 0 came out unstable beside a stable open one, from whose structure it wasn't started. So a lower form or spin of it may have been missed, and its energy and levels aren't settled. The hybrid ran only on its structures, so a level beside a charge of 0 isn't settled here either.", "As the Fermi level rises through the gap, the defect's charge seems to go from +2 to +1, then −1, then −2. (+2/+1) lies 1.31 eV above the valence-band top and 1.32 eV below the conduction-band bottom. (+1/−1) isn't settled, and came out 2.03 eV above the valence-band top and 0.60 eV below the conduction-band bottom. It takes more than one electron at once (negative U), and there the charge 0 lies 0.50 eV higher. (−1/−2) lies 2.41 eV above the valence-band top and 0.22 eV below the conduction-band bottom.", "Counting from the valence-band top, the study from r²SCAN's energies, in the same gap, has (+2/+1) at 1.37 eV; (+1/−1) at 1.86 eV; (−1/−2) at 2.52 eV. Not all of that study's levels are settled.", "At a charge of −2, with two unpaired electrons and 74% of the atoms' spin on three C, its 4 nearest C (at first 1.89 Å away) move about 0.15 Å outwards. At a charge of −1, with three unpaired electrons and 75% of the atoms' spin on four C, its 4 nearest C (at first 1.89 Å away) move about 0.15 Å outwards. At a charge of +1, with one unpaired electron and 64% of the atoms' spin on one C, one C atom nearby moves 2.4 Å, into the empty site, and then has 3 C at 1.57 Å. At a charge of +2, one C atom nearby moves 2.4 Å, into the empty site, and then has 3 C at 1.53 Å.", "At a charge of −2 or above, the vacancy's holes can bond the anions around it in many ways. So further starting structures brought those anions together, or moved one towards the empty site. The most promising new structures, if any, were also relaxed in r²SCAN, and count where it finds them clearly lower. A still lower one isn't ruled out. That near the conduction-band bottom, and at so high a charge, (−1/−2) may not lie in the gap at all, given the error of the correction for the cell's size.", "Each charge's spin was chosen at a k-point that splits degenerate levels, and in PBEsol unless another came close there, so a higher one may be the true one. At a charge of +1 and +2 it has in effect become C on Si's site beside a vacancy of C. No barrier to that change was calculated, so a plain vacancy may persist, with other levels. Only the nearest neighbours are listed, so longer bonds may be left out.", "HSE06 often makes so wide a gap too narrow, by a few tenths of an eV or, in the widest, by over 2 eV, so levels may lie further from one edge or both than is given, and one just inside the true gap may be missed.", "Another form of this crystal is 1 meV per atom lower, so this one may be unstable to a distortion that this supercell can't hold.", "The remaining notes are on the crystal's structure and ground state.", "Another structure of this formula is level with the crystal within the error of its estimate. The estimate rests on a stored DFT result in VASP's r²SCAN, shifted by a fit to the scale of our DFT code's r²SCAN. Only the shift depends on a structure that a learned potential relaxed."]}, "run_times": {"this_property": ["Our DFT code, r²SCAN single point (10 atoms, 144 k-points): 7 s on 4 vCPUs (AMD EPYC).", "Our DFT code, HSE06 single point with band energies (10 atoms, 144 k-points, bands at 1 k-point): 27 s on 16 vCPUs (AMD EPYC).", "Our DFT code, r²SCAN single point with band energies (10 atoms, 225 k-points, bands at 4 k-points): 5 s on 4 vCPUs (AMD EPYC).", "Our DFT code, r²SCAN DFPT Γ-point phonons, permittivity and Born charges with their ground state (10 atoms, 144 k-points, further k-points of its own for the field's response): 15 s on 16 vCPUs (AMD EPYC).", "pydefect, finite-size charge corrections, 52 runs: 2 to 4 s each on 4 vCPUs, summing to 2.4 min.", "Its runs, timed or not, include those on the perfect crystal, and the semilocal search for the defect's structures."]}}